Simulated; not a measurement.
{"title": "Diffusion of C through VSi₂, as an interstitial", "series": ["C in silicides, between the sites", "Light impurities in VSi₂, between the sites"], "method": "Plane-wave PAW DFT in VASP 6.6.1, in a neutral periodic cell of the ideal crystal, of fixed size, with no spin–orbit coupling. The supercells have no spin, though PBEsol tested the guest's main structures for a moment. The learned potentials PET-MAD-S 1.6 and PET-OMat-S 1.0 proposed structures and shaped the optimiser's steps, and give none of the values. r²SCAN relaxed them with quicker settings: a coarse 2×2×2 k-mesh, a smearing of 0.2 eV, a cutoff of 400 eV, and softer PAW datasets, some with fewer semicore shells. Those also gave the guest's force constants, by central differences with the host held still. Its final energies are single points at 500 eV, with the recommended or harder datasets, on a 5×4×4 mesh in the coarse mesh's density (Harris's energy), extrapolated from a smearing of 0.1 eV to none. For those each structure was given any symmetry that it had within 0.1 Å, and stretched to those datasets' lattice, which was relaxed at 800 eV. r²SCAN+rVV10, PBEsol and RPBE gave single points at those structures on the coarse mesh, stretched to each one's own lattice (for r²SCAN+rVV10 only to first order, by the pressure), and take r²SCAN's correction for the mesh and its force constants. Each relaxed its own gases and elements.", "search": "Between them the potentials found 16 forms and tried 121 paths. r²SCAN's runs on those that could matter numbered 59 for single points, 7 for relaxations and 10 for searches for saddles. Each new saddle that converged was followed down to its ends. Twenty random cases were searched again, harder and from another seed but with the same potentials. They gave no path that was over 0.02 eV (1%) lower. The guest may push out a host atom that stays near, but the crystal has no other defect. In a real film, grain boundaries are often much faster than the lattice.", "definitions": "A migration barrier is the highest saddle of the lowest path found on which the guest can travel without end in those directions, over its lowest form. Directions are on the conventional cell's three axes. The diffusivity is a lone interstitial's, from harmonic transition-state theory for each hop found, summed over the crystal's network of them. It counts only the guest's own vibrations, and leaves out the host's, tunnelling, recrossing, expansion, melting and changes of phase. The theory fails where a barrier is under a few kT, and an error of 0.1 eV is 0.75 decades at 400 °C. The activation energy and D₀ are those of the tangent to ln D against 1/kT. The permeability is the interstitials' steady flux times a film's thickness, with 1 bar of each named gas on one side and no guest on the other. It assumes a dilute solution, surfaces in equilibrium with the gases, and that no compound of the guest forms, so under a reactive gas it's only a coefficient, to be scaled down to the guest's real activity. A relaxation volume is the defect's swelling of the crystal at a fixed shape: the rise in the cell's pressure times its volume, over the bulk modulus for an even scaling of the perfect crystal. A free crystal's can differ much where the crystal is anisotropic or its atoms shift under pressure, and a small one even in sign. The strain energy is roughly what the even swelling would release, and hasn't been taken off.", "known_errors": "The main method was set against measurements of B, C, N or O in compounds: 1 of its activation energies was off by 8% (0.17 eV too high). That had too few cases for a verdict. Any other quantity here is unchecked. In tests, a still finer mesh moved barriers by up to 0.04 eV (3%) in eight cases, harder datasets at 600 eV by up to 0.01 eV (1%) in six, and a self-consistent density by as much in five. The fine mesh's own correction can be 0.2 eV (about 10%), so the path that the coarse one chose may not be quite the lowest. The cell's size wasn't tested. Relaxation volumes come from the coarse mesh, and were up to 12% off for five interstitials, and probably about 20% for copper's vacancy, though one doubtful test gave 50%. A hop that seemed to lie well under the highest had only one single point, which can miss its top.", "host": {"name": "VSi₂", "structure": "CrSi₂ type", "space_group": "P6_222 (180)", "r²SCAN lattice constants, Å": [4.532, 4.532, 6.327], "r²SCAN bulk modulus, under a uniform stretch with no relaxation, GPa": 189, "supercell": "162 sites, about 13 Å or more from their images", "formation energy, eV per atom": {"r²SCAN": -0.46, "r²SCAN+rVV10": -0.49, "PBEsol": -0.59, "RPBE": -0.45}, "r²SCAN mean Bader charges, e": {"V": 0.86, "Si": -0.43}}, "traps": "In r²SCAN, the Si vacancy binds this guest by 1.74 eV. In r²SCAN, the V vacancy binds this guest by 0.91 eV. Such traps lower the effective diffusivity, but not the steady permeation by interstitials.", "values": {"migration barrier within the (0 0 1) plane, eV": {"static": {"r²SCAN": 1.16, "r²SCAN+rVV10": 1.19, "PBEsol": 1.07, "RPBE": 0.89}, "with zero-point energies": {"r²SCAN": 1.15, "r²SCAN+rVV10": 1.18, "PBEsol": 1.06, "RPBE": 0.88}}, "migration barrier in all three dimensions, eV": {"static": {"r²SCAN": 1.44, "r²SCAN+rVV10": 1.46, "PBEsol": 1.33, "RPBE": 1.15}, "with zero-point energies": {"r²SCAN": 1.42, "r²SCAN+rVV10": 1.44, "PBEsol": 1.31, "RPBE": 1.13}}, "agreement": "r²SCAN, r²SCAN+rVV10, PBEsol and RPBE put the lowest static barrier from 0.89 to 1.19 eV, a spread of 26% of r²SCAN's value.", "directions": "At its barrier, travel within the (0 0 1) plane is by separate channels or layers that run different ways, and one guest keeps to one of them. They meet 1.38 eV over the lowest form, in r²SCAN with the quicker settings.", "diffusivity in the fastest direction": {"direction, in r²SCAN at 400 °C": "within the (0 0 1) plane", "log₁₀ D, with D in m²/s": {"100 °C": {"r²SCAN": -22.4, "r²SCAN+rVV10": -22.7, "PBEsol": -21.0, "RPBE": -18.7}, "400 °C": {"r²SCAN": -15.3, "r²SCAN+rVV10": -15.5, "PBEsol": -14.5, "RPBE": -13.3}, "800 °C": {"r²SCAN": -12.0, "r²SCAN+rVV10": -12.1, "PBEsol": -11.4, "RPBE": -10.7}}, "activation energy at 400 °C, eV": {"r²SCAN": 1.18, "r²SCAN+rVV10": 1.21, "PBEsol": 1.09, "RPBE": 0.92}, "log₁₀ D₀ at 400 °C, with D₀ in m²/s": {"r²SCAN": -6.5, "r²SCAN+rVV10": -6.5, "PBEsol": -6.3, "RPBE": -6.4}}, "diffusivity in the slowest direction": {"direction, in r²SCAN at 400 °C": "along [0 0 1]", "log₁₀ D, with D in m²/s": {"100 °C": {"r²SCAN": -25.1, "r²SCAN+rVV10": -25.4, "PBEsol": -23.6, "RPBE": -21.2}, "400 °C": {"r²SCAN": -16.5, "r²SCAN+rVV10": -16.7, "PBEsol": -15.6, "RPBE": -14.3}, "800 °C": {"r²SCAN": -12.5, "r²SCAN+rVV10": -12.6, "PBEsol": -11.9, "RPBE": -11.1}}, "activation energy at 400 °C, eV": {"r²SCAN": 1.43, "r²SCAN+rVV10": 1.46, "PBEsol": 1.34, "RPBE": 1.15}, "log₁₀ D₀ at 400 °C, with D₀ in m²/s": {"r²SCAN": -5.7, "r²SCAN+rVV10": -5.7, "PBEsol": -5.6, "RPBE": -5.7}}, "log₁₀ of the permeability in the fastest direction, in atoms m⁻¹ s⁻¹": {"under CH₄ and H₂": {"100 °C": {"r²SCAN": -38.4, "r²SCAN+rVV10": -37.2, "PBEsol": -36.5, "RPBE": -36.2}, "400 °C": {"r²SCAN": -9.1, "r²SCAN+rVV10": -8.5, "PBEsol": -8.0, "RPBE": -7.9}, "800 °C": {"r²SCAN": 4.7, "r²SCAN+rVV10": 5.1, "PBEsol": 5.5, "RPBE": 5.5}}}}, "the lowest form, in r²SCAN": {"form": "The guest lies 1.66 Å from the nearest site, which is one of Si.", "guest's nearest atoms' distances, Å": {"Si": [1.93, 1.93, 1.93, 1.93], "V": [2.47, 2.47, 2.47, 2.47]}, "guest's Bader charge, e": -2.65, "guest's Bader volume, Å³": 13.0, "quanta of the guest's vibrations, meV": [54, 69, 78], "relaxation volume, Å³": 4.8, "strain energy of the fixed cell, eV": 0.01, "atoms around the guest (x y z from it, Å)": "Si 1.35 0.65 -1.22; Si -0.11 1.50 1.22; Si 0.11 -1.50 1.22; Si -1.35 -0.65 -1.22; V 2.24 -0.04 1.05; V -2.24 0.04 1.05; V -1.15 1.92 -1.05; V 1.15 -1.92 -1.05; Si -1.14 0.62 3.20; Si -1.11 0.67 -3.20; Si 1.14 -0.62 3.20; Si 1.11 -0.67 -3.20"}, "the highest saddle for travel within the (0 0 1) plane, in r²SCAN": {"on a hop in which": "the guest moves 1.3 Å", "form": "The guest lies 1.44 Å from the nearest site, which is one of Si.", "guest's nearest atoms' distances, Å": {"Si": [1.81, 1.88], "V": [1.82, 1.91]}, "guest's Bader charge, e": -2.04, "guest's Bader volume, Å³": 11.2, "quanta of the guest's vibrations across the path, meV": [76, 101], "relaxation volume, Å³": 12.1, "strain energy of the fixed cell, eV": 0.04, "atoms around the guest (x y z from it, Å)": "Si -0.76 -1.38 0.90; V -0.70 0.27 -1.65; Si -0.55 1.66 0.71; V 1.75 0.22 0.74; Si 1.75 -1.13 -1.46; Si 1.69 1.58 -1.50; Si -0.64 -2.43 -1.48; V -2.84 0.19 0.66; Si 0.57 0.89 2.84; Si 1.73 -2.41 0.69; Si -0.57 2.84 -1.49; Si -1.74 -0.44 2.83; Si 1.68 2.83 0.65; Si -2.86 -1.11 -1.48; V 0.57 -1.79 2.85"}, "the highest saddle for travel in all three dimensions, in r²SCAN": {"on a hop in which": "the guest moves 1.43 Å", "form": "The guest lies 1.49 Å from the nearest site, which is one of Si.", "guest's nearest atoms' distances, Å": {"Si": [1.81, 1.86], "V": [1.82, 1.96]}, "guest's Bader charge, e": -2.03, "guest's Bader volume, Å³": 11.2, "quanta of the guest's vibrations across the path, meV": [72, 89], "relaxation volume, Å³": 11.5, "strain energy of the fixed cell, eV": 0.04, "atoms around the guest (x y z from it, Å)": "Si 1.79 -0.06 -0.26; V -0.91 1.56 -0.25; Si -0.83 -1.63 -0.33; V 0.32 -0.64 1.82; Si 0.36 0.69 -2.41; Si 0.35 2.03 1.89; Si -2.04 0.74 1.89; Si 1.48 2.67 -0.23; V 1.50 -2.69 -0.27; Si -3.09 0.08 -0.25; V -1.93 -0.63 -2.35; Si 0.37 -1.98 -2.39; Si 2.58 0.71 1.89; Si -1.93 -1.95 1.87"}, "path": {"about": "These hops can be repeated without end, with any steps between forms that differ by under 0.35 Å, which are taken to have no barrier and aren't listed. Energies here are r²SCAN's with the quicker settings, which can be 0.1 eV or more off, over form A, which is the lowest. A form with no energy wasn't fully relaxed in DFT, and its shape may be a learned potential's. A is in none of these hops, so the barrier includes their forms' height over it, and reaching them from A may cost more.", "forms": {"A": {"energy, eV": 0.0, "form": "The guest lies 1.66 Å from the nearest site, which is one of Si.", "guest's nearest atoms' distances, Å": {"Si": [1.93, 1.93, 1.93, 1.93], "V": [2.47, 2.47, 2.47, 2.47]}}, "B": {"energy, eV": 0.67, "form": "The guest lies 1.4 Å from the nearest site, which is one of Si.", "guest's nearest atoms' distances, Å": {"Si": [1.77, 1.77], "V": [1.83, 2.17, 2.17]}}, "C": {"energy, eV": 0.83, "form": "The guest lies 1.56 Å from the nearest site, which is one of V.", "guest's nearest atoms' distances, Å": {"V": [1.82, 1.82], "Si": [2.03, 2.03, 2.15, 2.15]}}}, "hops": [{"from": "B", "to": "C", "in which": "the guest moves 1.3 Å", "top, eV": 1.2}, {"from": "C", "to": "B", "in which": "the guest moves 1.3 Å", "top, eV": 1.2}]}, "run_times": ["a perfect crystal, relaxed in r²SCAN in VASP, 5 runs (1 to 9 atoms): 64 to 695 s each on 32 vCPUs (AMD EPYC, Intel Xeon).", "a perfect crystal, relaxed in PBEsol in VASP, 4 runs (1 to 9 atoms): 35 to 189 s each on 32 vCPUs (AMD EPYC, Intel Xeon).", "a perfect crystal, relaxed in RPBE in VASP, 4 runs (1 to 9 atoms): 33 to 356 s each on 32 vCPUs (AMD EPYC, Intel Xeon).", "a perfect crystal, relaxed in r²SCAN+rVV10 in VASP, 4 runs (1 to 9 atoms): 68 to 387 s each on 32 vCPUs (AMD EPYC).", "a reference gas, relaxed in r²SCAN in VASP, with its vibrations, 2 runs (2 to 5 atoms): 197 to 443 s each on 16 vCPUs (AMD EPYC).", "a reference gas, relaxed in PBEsol in VASP, with its vibrations, 2 runs (2 to 5 atoms): 195 to 223 s each on 16 vCPUs (AMD EPYC).", "a reference gas, relaxed in RPBE in VASP, with its vibrations, 2 runs (2 to 5 atoms): 90 to 269 s each on 16 vCPUs (AMD EPYC, Intel Xeon).", "a reference gas, relaxed in r²SCAN+rVV10 in VASP, with its vibrations, 2 runs (2 to 5 atoms): 550 to 2,214 s each on 16 vCPUs (AMD EPYC).", "single points in r²SCAN and r²SCAN+rVV10 in VASP, with Bader charges by critic2, and r²SCAN's levels on the fine mesh, 8 runs (162 to 163 atoms): 5,026 to 16,506 s each on 32 vCPUs (AMD EPYC, Intel Xeon).", "a PBEsol single point in VASP, on the coarse mesh, 8 runs (162 to 163 atoms): 1,379 to 2,122 s each on 16 vCPUs (AMD EPYC, Intel Xeon).", "a RPBE single point in VASP, on the coarse mesh, 8 runs (162 to 163 atoms): 1,397 to 2,027 s each on 16 vCPUs (AMD EPYC, Intel Xeon).", "a search for forms and paths with the learned potential PET-MAD-S 1.6, which only proposes structures (163 atoms): 4,241 s on 8 vCPUs (AMD EPYC).", "a search for forms and paths with the learned potential PET-OMat-S 1.0, which only proposes structures (163 atoms): 957 s on 8 vCPUs (AMD EPYC).", "the choice of the next runs, with any further paths from the learned potential PET-MAD-S 1.6, 16 runs: 2 to 552 s each on 4 vCPUs (AMD EPYC, Intel Xeon).", "a r²SCAN single point in VASP, to screen a proposed structure, 59 runs (163 atoms): 994 to 2,659 s each on 16 vCPUs (AMD EPYC, Intel Xeon).", "a r²SCAN relaxation in VASP, with the guest's force constants, 7 runs (163 atoms): 2,436 to 10,467 s each on 32 vCPUs (AMD EPYC, Intel Xeon).", "a r²SCAN search for a saddle in VASP, with the guest's force constants and a descent to its ends, 10 runs (163 atoms): 2,418 to 15,516 s each on 32 vCPUs (AMD EPYC, Intel Xeon).", "PBEsol single points in VASP, with and without spin, 2 runs (163 atoms): 3,788 to 4,416 s each on 16 vCPUs (AMD EPYC)."]}